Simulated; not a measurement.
{"formula": "Sn2O(C4O4)·H2O", "space_group": "C2/m", "property": "infrared spectrum", "method": {"name": "r²SCAN+rVV10, from the harmonic vibrations at Γ and the Born charges, with the response to a field in r²SCAN", "program": "dft", "known_error": "In our tests of r²SCAN on 200 measured infrared and Raman lines of 41 crystals, half of the frequencies were within 1.6% and nine in ten within 7%, soft ones worst, but no intensity was compared with a measurement."}, "notes": ["By symmetry, the optical modes are 22Ag + 20Bg, seen in Raman spectra alone; and 18Au + 21Bu, seen in infrared spectra alone.", "Only a few kinds of bond are examined in naming a mode's motion, so it may also stretch others.", "The lines are at their harmonic, transverse frequencies. Stability away from Γ wasn't calculated. Intensities are areas, averaged over directions and for a mole of the formula as it's written. A relative one has the largest as 100, and is null where symmetry forbids the line. Brackets give the direction of the field that is absorbed. Only the main shares of the kinetic energy are given.", "Harmonic stretches of bonds to H lie several per cent above the real ones.", "The values leave out spin–orbit coupling.", "The remaining notes are on the crystal's structure and ground state.", "The gap in r²SCAN+rVV10 is typically 20 to 30% too narrow, by our tests."], "caution": "Some of these results are doubtful; see the notes after them.", "values": {"infrared_active_lines": 39, "strongest_line_cm-1": 1501, "its_intensity_km_per_mol": 4862, "total_intensity_km_per_mol": 18690, "highest_polar_longitudinal_frequency_cm-1": 3188, "lines": [{"frequency_cm-1": 45, "symmetry": "Bg", "relative_intensity": null, "raman_active": true, "kinetic_energy": "Sn 74%, O 17%"}, {"frequency_cm-1": 62, "symmetry": "Ag", "relative_intensity": null, "raman_active": true, "kinetic_energy": "Sn 66%, O 29%"}, {"frequency_cm-1": 70, "symmetry": "Bg", "relative_intensity": null, "raman_active": true, "kinetic_energy": "Sn 93%"}, {"frequency_cm-1": 71, "symmetry": "Bu (⊥ b)", "relative_intensity": 2, "raman_active": false, "kinetic_energy": "Sn 53%, O 31%, C 15%"}, {"frequency_cm-1": 83, "symmetry": "Au (∥ b)", "relative_intensity": 2, "raman_active": false, "kinetic_energy": "Sn 81%, O 16%"}, {"frequency_cm-1": 89, "symmetry": "Bg", "relative_intensity": null, "raman_active": true, "kinetic_energy": "O 73%", "motion": "turns C₄O₄ groups"}, {"frequency_cm-1": 94, "symmetry": "Bu (⊥ b)", "relative_intensity": 2, "raman_active": false, "kinetic_energy": "O 42%, Sn 37%, C 20%"}, {"frequency_cm-1": 102, "symmetry": "Bg", "relative_intensity": null, "raman_active": true, "kinetic_energy": "Sn 51%, O 31%, C 17%"}, {"frequency_cm-1": 103, "symmetry": "Au (∥ b)", "relative_intensity": 4, "raman_active": false, "kinetic_energy": "O 50%, Sn 25%, C 24%"}, {"frequency_cm-1": 104, "symmetry": "Ag", "relative_intensity": null, "raman_active": true, "kinetic_energy": "O 61%, Sn 29%"}, {"frequency_cm-1": 109, "symmetry": "Bu (⊥ b)", "relative_intensity": 4, "raman_active": false, "kinetic_energy": "Sn 43%, O 37%, C 20%"}, {"frequency_cm-1": 118, "symmetry": "Ag", "relative_intensity": null, "raman_active": true, "kinetic_energy": "Sn 58%, O 33%"}, {"frequency_cm-1": 121, "symmetry": "Au (∥ b)", "relative_intensity": 0, "raman_active": false, "kinetic_energy": "O 72%, Sn 16%", "motion": "turns C₄O₄ groups"}, {"frequency_cm-1": 124, "symmetry": "Ag", "relative_intensity": null, "raman_active": true, "kinetic_energy": "O 74%, C 23%"}, {"frequency_cm-1": 126, "symmetry": "Bu (⊥ b)", "relative_intensity": 0, "raman_active": false, "kinetic_energy": "O 56%, Sn 30%", "motion": "turns C₄O₄ groups"}, {"frequency_cm-1": 131, "symmetry": "Bg", "relative_intensity": null, "raman_active": true, "kinetic_energy": "Sn 62%, O 25%"}, {"frequency_cm-1": 145, "symmetry": "Bu (⊥ b)", "relative_intensity": 0, "raman_active": false, "kinetic_energy": "O 85%", "motion": "shifts H₂O groups"}, {"frequency_cm-1": 148, "symmetry": "Ag", "relative_intensity": null, "raman_active": true, "kinetic_energy": "O 52%, C 31%, Sn 17%"}, {"frequency_cm-1": 155, "symmetry": "Au (∥ b)", "relative_intensity": 0, "raman_active": false, "kinetic_energy": "O 85%"}, {"frequency_cm-1": 157, "symmetry": "Bg", "relative_intensity": null, "raman_active": true, "kinetic_energy": "O 89%"}, {"frequency_cm-1": 163, "symmetry": "Au (∥ b)", "relative_intensity": 0, "raman_active": false, "kinetic_energy": "O 88%", "motion": "turns C₄O₄ groups"}, {"frequency_cm-1": 169, "symmetry": "Ag", "relative_intensity": null, "raman_active": true, "kinetic_energy": "O 67%, C 16%, Sn 16%"}, {"frequency_cm-1": 180, "symmetry": "Bg", "relative_intensity": null, "raman_active": true, "kinetic_energy": "O 87%"}, {"frequency_cm-1": 199, "symmetry": "Bu (⊥ b)", "relative_intensity": 0, "raman_active": false, "kinetic_energy": "Sn 80%"}, {"frequency_cm-1": 218, "symmetry": "Ag", "relative_intensity": null, "raman_active": true, "kinetic_energy": "Sn 47%, O 44%"}, {"frequency_cm-1": 224, "symmetry": "Ag", "relative_intensity": null, "raman_active": true, "kinetic_energy": "Sn 51%, O 39%"}, {"frequency_cm-1": 232, "symmetry": "Bu (⊥ b)", "relative_intensity": 5, "raman_active": false, "kinetic_energy": "O 90%"}, {"frequency_cm-1": 239, "symmetry": "Bu (⊥ b)", "relative_intensity": 2, "raman_active": false, "kinetic_energy": "O 51%, C 43%", "motion": "bends C₄O₄ groups"}, {"frequency_cm-1": 256, "symmetry": "Bg", "relative_intensity": null, "raman_active": true, "kinetic_energy": "O 81%", "motion": "shifts H₂O groups"}, {"frequency_cm-1": 257, "symmetry": "Au (∥ b)", "relative_intensity": 3, "raman_active": false, "kinetic_energy": "O 81%", "motion": "shifts H₂O groups"}, {"frequency_cm-1": 270, "symmetry": "Ag", "relative_intensity": null, "raman_active": true, "kinetic_energy": "O 87%", "motion": "bends C₄O₄ groups"}, {"frequency_cm-1": 291, "symmetry": "Ag", "relative_intensity": null, "raman_active": true, "kinetic_energy": "O 56%, C 41%", "motion": "bends C₄O₄ groups"}, {"frequency_cm-1": 302, "symmetry": "Bu (⊥ b)", "relative_intensity": 2, "raman_active": false, "kinetic_energy": "O 83%", "motion": "stretches Sn–O"}, {"frequency_cm-1": 351, "symmetry": "Bu (⊥ b)", "relative_intensity": 0, "raman_active": false, "kinetic_energy": "O 94%", "motion": "bends C₄O₄ groups"}, {"frequency_cm-1": 354, "symmetry": "Ag", "relative_intensity": null, "raman_active": true, "kinetic_energy": "O 84%", "motion": "bends C₄O₄ groups"}, {"frequency_cm-1": 359, "symmetry": "Bg", "relative_intensity": null, "raman_active": true, "kinetic_energy": "O 89%", "motion": "bends C₄O₄ groups"}, {"frequency_cm-1": 365, "symmetry": "Au (∥ b)", "relative_intensity": 5, "raman_active": false, "kinetic_energy": "O 87%", "motion": "bends C₄O₄ groups"}, {"frequency_cm-1": 430, "symmetry": "Ag", "relative_intensity": null, "raman_active": true, "kinetic_energy": "O 92%", "motion": "bends C₄O₄ groups"}, {"frequency_cm-1": 431, "symmetry": "Bu (⊥ b)", "relative_intensity": 0, "raman_active": false, "kinetic_energy": "O 91%", "motion": "bends C₄O₄ groups"}, {"frequency_cm-1": 434, "symmetry": "Bg", "relative_intensity": null, "raman_active": true, "kinetic_energy": "O 97%", "motion": "stretches Sn–O"}, {"frequency_cm-1": 492, "symmetry": "Au (∥ b)", "relative_intensity": 9, "raman_active": false, "kinetic_energy": "O 92%", "motion": "stretches Sn–O"}, {"frequency_cm-1": 524, "symmetry": "Bu (⊥ b)", "relative_intensity": 19, "raman_active": false, "kinetic_energy": "O 94%", "motion": "stretches Sn–O"}, {"frequency_cm-1": 623, "symmetry": "Ag", "relative_intensity": null, "raman_active": true, "kinetic_energy": "O 94%", "motion": "stretches Sn–O"}, {"frequency_cm-1": 630, "symmetry": "Bg", "relative_intensity": null, "raman_active": true, "kinetic_energy": "C 85%", "motion": "bends C₄O₄ groups"}, {"frequency_cm-1": 639, "symmetry": "Au (∥ b)", "relative_intensity": 0, "raman_active": false, "kinetic_energy": "C 85%", "motion": "bends C₄O₄ groups"}, {"frequency_cm-1": 639, "symmetry": "Ag", "relative_intensity": null, "raman_active": true, "kinetic_energy": "C 84%, O 15%", "motion": "bends C₄O₄ groups"}, {"frequency_cm-1": 642, "symmetry": "Bu (⊥ b)", "relative_intensity": 0, "raman_active": false, "kinetic_energy": "C 85%", "motion": "bends C₄O₄ groups"}, {"frequency_cm-1": 649, "symmetry": "Bg", "relative_intensity": null, "raman_active": true, "kinetic_energy": "O 73%, C 25%", "motion": "bends C₄O₄ groups"}, {"frequency_cm-1": 650, "symmetry": "Au (∥ b)", "relative_intensity": 0, "raman_active": false, "kinetic_energy": "O 71%, C 27%", "motion": "bends C₄O₄ groups"}, {"frequency_cm-1": 740, "symmetry": "Bu (⊥ b)", "relative_intensity": 0, "raman_active": false, "kinetic_energy": "O 77%, C 21%", "motion": "stretches C–C symmetrically"}, {"frequency_cm-1": 747, "symmetry": "Ag", "relative_intensity": null, "raman_active": true, "kinetic_energy": "O 77%, C 22%", "motion": "stretches C–C symmetrically"}, {"frequency_cm-1": 753, "symmetry": "Bu (⊥ b)", "relative_intensity": 6, "raman_active": false, "kinetic_energy": "H 92%", "motion": "turns H₂O groups"}, {"frequency_cm-1": 754, "symmetry": "Au (∥ b)", "relative_intensity": 2, "raman_active": false, "kinetic_energy": "H 95%", "motion": "turns H₂O groups"}, {"frequency_cm-1": 757, "symmetry": "Bg", "relative_intensity": null, "raman_active": true, "kinetic_energy": "H 88%", "motion": "turns H₂O groups"}, {"frequency_cm-1": 789, "symmetry": "Au (∥ b)", "relative_intensity": 0, "raman_active": false, "kinetic_energy": "C 96%", "motion": "bends C₄O₄ groups"}, {"frequency_cm-1": 796, "symmetry": "Bg", "relative_intensity": null, "raman_active": true, "kinetic_energy": "C 91%", "motion": "bends C₄O₄ groups"}, {"frequency_cm-1": 803, "symmetry": "Ag", "relative_intensity": null, "raman_active": true, "kinetic_energy": "H 93%", "motion": "turns H₂O groups"}, {"frequency_cm-1": 851, "symmetry": "Bg", "relative_intensity": null, "raman_active": true, "kinetic_energy": "C 75%", "motion": "bends C₄O₄ groups"}, {"frequency_cm-1": 853, "symmetry": "Au (∥ b)", "relative_intensity": 0, "raman_active": false, "kinetic_energy": "C 77%", "motion": "bends C₄O₄ groups"}, {"frequency_cm-1": 917, "symmetry": "Bg", "relative_intensity": null, "raman_active": true, "kinetic_energy": "H 86%", "motion": "turns H₂O groups"}, {"frequency_cm-1": 925, "symmetry": "Au (∥ b)", "relative_intensity": 3, "raman_active": false, "kinetic_energy": "H 88%", "motion": "turns H₂O groups"}, {"frequency_cm-1": 1103, "symmetry": "Bg", "relative_intensity": null, "raman_active": true, "kinetic_energy": "C 68%, O 31%", "motion": "stretches C–C"}, {"frequency_cm-1": 1104, "symmetry": "Au (∥ b)", "relative_intensity": 2, "raman_active": false, "kinetic_energy": "C 69%, O 30%", "motion": "stretches C–C"}, {"frequency_cm-1": 1109, "symmetry": "Ag", "relative_intensity": null, "raman_active": true, "kinetic_energy": "C 70%, O 30%", "motion": "stretches C–C"}, {"frequency_cm-1": 1110, "symmetry": "Bu (⊥ b)", "relative_intensity": 3, "raman_active": false, "kinetic_energy": "C 70%, O 30%", "motion": "stretches C–C"}, {"frequency_cm-1": 1125, "symmetry": "Bu (⊥ b)", "relative_intensity": 0, "raman_active": false, "kinetic_energy": "C 97%", "motion": "stretches C–C antisymmetrically"}, {"frequency_cm-1": 1127, "symmetry": "Ag", "relative_intensity": null, "raman_active": true, "kinetic_energy": "C 97%", "motion": "stretches C–C antisymmetrically"}, {"frequency_cm-1": 1493, "symmetry": "Bg", "relative_intensity": null, "raman_active": true, "kinetic_energy": "C 75%, O 24%", "motion": "stretches C–O"}, {"frequency_cm-1": 1501, "symmetry": "Au (∥ b)", "relative_intensity": 100, "raman_active": false, "kinetic_energy": "C 75%, O 25%", "motion": "stretches C–O"}, {"frequency_cm-1": 1515, "symmetry": "Ag", "relative_intensity": null, "raman_active": true, "kinetic_energy": "C 74%, O 25%", "motion": "stretches C–O"}, {"frequency_cm-1": 1518, "symmetry": "Bu (⊥ b)", "relative_intensity": 95, "raman_active": false, "kinetic_energy": "C 76%, O 24%", "motion": "stretches C–O"}, {"frequency_cm-1": 1593, "symmetry": "Bg", "relative_intensity": null, "raman_active": true, "kinetic_energy": "C 74%, O 26%", "motion": "stretches C–O"}, {"frequency_cm-1": 1600, "symmetry": "Au (∥ b)", "relative_intensity": 0, "raman_active": false, "kinetic_energy": "C 73%, O 27%", "motion": "stretches C–O"}, {"frequency_cm-1": 1667, "symmetry": "Bu (⊥ b)", "relative_intensity": 0, "raman_active": false, "kinetic_energy": "H 94%", "motion": "bends H₂O groups"}, {"frequency_cm-1": 1672, "symmetry": "Ag", "relative_intensity": null, "raman_active": true, "kinetic_energy": "H 92%", "motion": "bends H₂O groups"}, {"frequency_cm-1": 1806, "symmetry": "Bu (⊥ b)", "relative_intensity": 0, "raman_active": false, "kinetic_energy": "C 78%, O 22%", "motion": "stretches C–O"}, {"frequency_cm-1": 1821, "symmetry": "Ag", "relative_intensity": null, "raman_active": true, "kinetic_energy": "C 78%, O 22%", "motion": "stretches C–O"}, {"frequency_cm-1": 3140, "symmetry": "Bg", "relative_intensity": null, "raman_active": true, "kinetic_energy": "H 91%", "motion": "stretches O–H antisymmetrically"}, {"frequency_cm-1": 3142, "symmetry": "Au (∥ b)", "relative_intensity": 92, "raman_active": false, "kinetic_energy": "H 91%", "motion": "stretches O–H antisymmetrically"}, {"frequency_cm-1": 3145, "symmetry": "Ag", "relative_intensity": null, "raman_active": true, "kinetic_energy": "H 96%", "motion": "stretches O–H symmetrically"}, {"frequency_cm-1": 3147, "symmetry": "Bu (⊥ b)", "relative_intensity": 18, "raman_active": false, "kinetic_energy": "H 96%", "motion": "stretches O–H symmetrically"}]}, "structure": {"cell": {"a": 12.431, "b": 7.805, "c": 8.211, "beta": 120.61}, "sites": [["Sn", "4g", 0, 0.2129, 0], ["Sn", "4i", 0.3091, 0, 0.1587], ["H", "8j", 0.1193, 0.3966, 0.46], ["C", "8j", 0.1163, 0.0936, 0.4726], ["C", "8j", 0.1834, 0.0935, 0.6798], ["O", "4i", 0.1179, 0, 0.0463], ["O", "4i", 0.3448, 0, 0.4594], ["O", "8j", 0.0755, 0.2088, 0.3491], ["O", "8j", 0.2264, 0.2039, 0.8085]], "relaxed_in": "r²SCAN+rVV10", "starting_structure": "a measured one from the Crystallography Open Database"}, "ground_state": {"method": "r²SCAN+rVV10", "program": "dft", "energy_above_hull_meV_per_atom": 324, "magnetic_order": "none"}, "notes_on_the_results": {"notes": ["The second strongest line, at 1518 cm⁻¹, is 95% as strong as the strongest, so a small error could make them change places.", "The Born charges, as means over directions and each element's atoms, are 3.19 for Sn, 0.75 for H, 1.00 for C and −1.98 for O. A line's dipole needn't follow from the mean Born charges, since their principal values run from 2.44 to 3.84 for Sn, from 0.17 to 1.69 for H, from −1.26 to 4.35 for C and from −4.36 to −0.53 for O."]}, "run_times": {"this_property": ["r²SCAN+rVV10 finite-difference Γ-point phonons with their ground state (28 atoms, 48 k-points): 2.4 min on 16 vCPUs (AMD EPYC).", "r²SCAN DFPT permittivity and Born charges with their ground state (28 atoms, 48 k-points, further k-points of its own for the field's response): 30 s on 16 vCPUs (Intel Xeon).", "Together these used 47 vCPU-minutes."]}}